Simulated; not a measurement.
{"formula": "CrFe14Si", "space_group": "Cmmm", "property": "plasma frequency and Fermi velocity", "method": {"name": "r²SCAN", "program": "The DFT code and BoltzTraP2 26.3.1", "known_error": "In our tests on 28 metals, its plasma frequencies missed the measured ones by 13% in the median and were mostly too high, most of all in the magnets Fe and FeSn, at 1.7 and 2.6 times the measured."}, "notes": ["BoltzTraP2 interpolated the bands from 1281 irreducible k-points. The sums over the Fermi surface are at 300 K, without spin–orbit coupling. The plasma frequency is Drude's, unscreened. All electrons are taken to have one mean free path λ, which isn't calculated. Correlations that make electrons heavier are left out.", "These are the figures of the magnetic order that is given, and can change much with that order.", "The remaining notes are on the crystal's structure and ground state.", "r²SCAN puts the magnetic metals Cr, Fe and Co too low in energy beside many of their compounds, so one that has been made can seem unstable, most of all where that element is among its competing phases.", "r²SCAN can give a metal moments that are too large, or that the real one lacks, and can choose the wrong order."], "structure": {"cell": {"a": 5.877, "b": 7.997, "c": 7.985}, "sites": [["Cr", "2a", 0, 0, 0], ["Fe", "2c", 0.5, 0, 0.5], ["Fe", "2d", 0, 0, 0.5], ["Fe", "4e", 0.25, 0.25, 0], ["Fe", "4f", 0.25, 0.25, 0.5], ["Fe", "8n", 0, 0.2536, 0.2463], ["Fe", "8o", 0.2495, 0, 0.2523], ["Si", "2b", 0.5, 0, 0]], "relaxed_in": "r²SCAN", "starting_structure": "a calculated one from the Alexandria database"}, "values": {"plasma_frequency_eV": 3.63, "rms_fermi_velocity_1e5_m_per_s": 3.23, "resistivity_times_mean_free_path_1e-16_ohm_m2": 14.9, "lowest_plasma_frequency_eV": 3.51, "highest_plasma_frequency_eV": 3.77, "resistivity_times_mean_free_path_along_best_axis_1e-16_ohm_m2": 14.0, "resistivity_times_mean_free_path_along_worst_axis_1e-16_ohm_m2": 16.0, "spin_polarisation_of_current_percent": 59}, "ground_state": {"method": "r²SCAN", "program": "dft", "energy_above_hull_meV_per_atom": 38, "magnetic_order": "ferrimagnetic"}, "notes_on_the_results": {"notes": ["The plasma frequency is 3.77 eV along b, 3.62 along a and 3.51 along c, with a root mean square of 3.63.", "The resistivity times λ is 14.0 × 10⁻¹⁶ Ω m² along a, 14.9 along c and 16.0 along b, with a harmonic mean of 14.9.", "The mean plasma frequency is 3.24 eV for the majority spin and 1.65 eV for the minority spin, which add in squares. In these sums the two spins have 0.18 and 0.39 states per eV and atom, with root-mean-square velocities of 5.12 and 1.77 × 10⁵ m/s. With one relaxation time, the current's spin polarisation is 59%, in favour of the majority spin."]}, "run_times": {"this_property": ["r²SCAN single point with band energies, 15 runs (16 atoms, 1,152 k-points, spin-polarised): from 53 s (bands at 78 k-points) to 1.9 min (bands at 256 k-points) on 16 vCPUs (AMD EPYC), summing to 20 min.", "BoltzTraP2, band interpolation and Boltzmann transport, 4 runs (16 atoms): from 6 s (22 bands, 78 irreducible k-points) to 21 s (23 bands, 1,281 irreducible k-points) on 4 vCPUs (AMD EPYC), summing to 42 s.", "Together these used 5.3 vCPU-hours."]}}